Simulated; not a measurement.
{"formula": "Mg15V", "space_group": "P-6m2", "property": "electric field gradients and quadrupole couplings", "method": {"name": "r²SCAN", "program": "dft", "known_error": "In our tests on 74 crystals, none a known magnet or with a U, 83 quadrupole couplings lay typically 10% from the measured ones, but small ones can be far off, and in four salts with nearly degenerate d orbitals Fe's Mössbauer splittings were mostly 1.6 to 3 times too large."}, "notes": ["The gradients are those of the magnetic state, whose order, uneven filling of the orbitals or slight distortion can give a site a gradient or an asymmetry that the structure's symmetry forbids.", "The remaining notes are on the crystal's structure and ground state.", "r²SCAN can give a metal moments that are too large, or that the real one lacks, and can choose the wrong order."], "caution": "Some of these results are doubtful; see the notes after them.", "values": {"sites": null}, "structure": {"cell": {"a": 6.329, "c": 10.149}, "sites": [["Mg", "1a", 0, 0, 0], ["Mg", "2h", "1/3", "2/3", 0.2485], ["Mg", "3j", 0.5008, 0.4992, 0], ["Mg", "3k", 0.4998, 0.5002, 0.5], ["Mg", "6n", 0.8361, 0.1639, 0.2554], ["V", "1b", 0, 0, 0.5]], "relaxed_in": "r²SCAN", "starting_structure": "a calculated one from the Alexandria database"}, "ground_state": {"method": "r²SCAN", "program": "dft", "energy_above_hull_meV_per_atom": 42, "magnetic_order": "antiferromagnetic"}, "notes_on_the_results": {"notes": ["The gradients are for atoms at rest. Vzz is the tensor's principal value of largest size, in 10²¹ V/m², and η its asymmetry. C_Q is the size of eQVzz/h, for ⁵¹V, which has spin 7/2 and Q = −52 mb (Stone, IAEA, INDC(NDS)-0833, 2021). A site's number counts its element's sites in the structure's order. None is given as a value, since a gradient at V didn't settle.", "The gradient at V didn't settle, since its Vzz of about −0.32 changes by 0.12 on a coarser mesh of k-points.", "Vzz at other sites: Mg1 +0.11, Mg2 −0.04, Mg3 −0.12 to −0.10 (with η = 0.94, so of unsure sign), Mg4 −0.85 to −0.81, Mg5 −0.39. Vzz at Mg3 is unsure, since it changes much with the k-points.", "At another element's site that isn't called unsure, a coarser mesh of k-points may change the gradient by up to a quarter, or by 0.04 × 10²¹ V/m² where it is small.", "The remaining notes are on the crystal's structure and ground state.", "A non-collinear magnetic order, of which none was calculated, is likely to be lower.", "In its magnetic order, a distortion shifts atoms by up to 0.01 Å, which is averaged out in the structure that is given."]}, "run_times": {"this_property": ["r²SCAN single point with electric field gradients, 2 runs (32 atoms, spin-polarised): 86 s (80 k-points) and 1.7 min (144 k-points) on 16 vCPUs (AMD EPYC)."]}}